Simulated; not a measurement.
{"formula": "CsAuSe4", "space_group": "Cmcm", "property": "relaxed structure and formation energy", "method": {"name": "r²SCAN+rVV10", "program": "dft"}, "notes": ["The values with spin–orbit coupling rest on a further run, with no atom moved. All the others leave it out.", "The hull is built from a list of measured and predicted phases of these elements, in the same method. Most of those were relaxed by a learned potential and then loosely by DFT, which in a few left the potential's cell as it was.", "In our tests the cohesive energies of 22 transition metals missed by 0.4 eV per atom on average, and a compound carries its elements' errors in proportion.", "The formation energy is relative to bcc Cs, fcc Au and trigonal Se."], "caution": "Some of these results are doubtful; see the notes after them.", "structure": {"cell": {"a": 9.804, "b": 10.604, "c": 7.918}, "sites": [["Cs", "4c", 0, 0.1593, 0.25], ["Au", "4c", 0, 0.6182, 0.25], ["Se", "16h", 0.1792, 0.3917, 0.5202]], "relaxed_in": "r²SCAN+rVV10", "before_relaxation": {"source": "a calculated one from the Alexandria database", "space_group": "Cmcm", "cell": {"a": 9.954, "b": 10.789, "c": 8.881}, "sites": [["Cs", "4c", 0, 0.1954, 0.25], ["Au", "4c", 0, 0.6011, 0.25], ["Se", "16h", 0.1799, 0.3975, 0.5432]]}}, "values": {"formation_energy_eV_per_atom": -0.412, "energy_above_hull_meV_per_atom": 64, "cohesive_energy_eV_per_atom": 2.98, "band_gap_eV": 0.62, "gap_is_direct": false, "least_direct_gap_eV": 0.87, "density_g_per_cm3": 5.21, "volume_Å3_per_atom": 34.3, "magnetic_order": "none", "formation_energy_with_spin_orbit_eV_per_atom": -0.413, "band_gap_with_spin_orbit_eV": 0.57, "least_direct_gap_with_spin_orbit_eV": 0.72, "dimensions_of_bonding": 3, "is_polar": false, "nearest_neighbours_Å": {"Se–Se": 2.32, "Au–Se": 2.53, "Cs–Se": 3.67}, "neighbours": {"Cs": "8 Se (4 at 3.67 and 4 at 3.71 Å)", "Au": "4 Se at 2.53 Å [AuSe₄ square]", "Se": "1 Se at 2.32 Å, 1 Au at 2.53 Å (Se–Se–Au 98°) and 2 Cs at 3.67 and 3.71 Å"}, "lowest_mixture_of_other_formulas": [{"formula": "CsAuSe2", "space_group": "P4/mbm", "share_of_atoms": 0.667, "formation_energy_eV_per_atom": -0.714, "structure_is_by_analogy": true}, {"formula": "Se", "share_of_atoms": 0.333}], "energy_above_that_mixture_meV_per_atom": 64}, "notes_on_the_results": {"notes": ["DFT reaches this structure both by itself and after a learned potential has taken the relaxation's first steps. No distortion of lower symmetry was looked for, except any that an order of spins or orbitals brings, so the crystal may be unstable against one.", "With a gap as narrow as this crystal's, r²SCAN+rVV10 can put the wrong valley lowest, as it does in Ge.", "Another structure of this formula, one built by analogy with a form of CsAgSe₄, in space group P2_12_12_1, lies 33 meV per atom below the crystal. That structure has a formation energy of −0.445 eV per atom and 30.8 Å³ per atom, and is listed with 24 atoms in its primitive cell. On its own mesh of k-points, that structure's gap is 1.4 eV in r²SCAN+rVV10.", "No moments survive from a start with parallel spins.", "The band gap is indirect, from Γ to the zone-boundary point k = (0, 1, 0). The least direct gap lies at the zone-boundary point k = (0, 1, 0). Here k is in the reciprocal axes of the conventional cell.", "At its size, the gap in r²SCAN+rVV10 is typically 20 to 40% too narrow, by our tests, and can be under half the real one."], "on_the_method": {"known_error": "On compounds with a large volume per atom in our tests, it missed measured formation enthalpies by 0.06 eV per atom and volumes by 1.7% on average. Its competing phases and elements may have used any of our builds. Put on one zero, their energies agreed within 0.13 meV per atom in nine of ten, but about one magnetic run in fifty ended in another state."}}, "run_times": {"relaxation_and_ground_state": ["The learned potential PET-MAD, first guess at the structure, which DFT may not use (12 atoms): 11 s on 4 vCPUs (Intel Xeon).", "r²SCAN+rVV10 single point, 6 runs (12 atoms): from 16 s (32 k-points) to 26 s (32 k-points, spin-polarised) on 4 vCPUs (Intel Xeon), summing to 2.3 min.", "r²SCAN+rVV10 relaxation, 3 runs (12 atoms): from 6 s (32 k-points, 2 steps) to 11 s (36 k-points, 10 steps) on 16 vCPUs (Intel Xeon), summing to 25 s.", "r²SCAN+rVV10 relaxation (12 atoms, 16 k-points, 7 steps): 24 s on 4 vCPUs (Intel Xeon).", "r²SCAN+rVV10 single point with band energies (12 atoms, 60 k-points, bands at 63 k-points): 25 s on 16 vCPUs (Intel Xeon).", "r²SCAN+rVV10 single point with band energies (12 atoms, 60 k-points, bands at 15 k-points): 26 s on 4 vCPUs (Intel Xeon).", "r²SCAN+rVV10+SOC single point with band energies (12 atoms, 32 k-points, bands at 10 k-points): 16 s on 16 vCPUs (Intel Xeon).", "Together these used 31 vCPU-minutes."]}}